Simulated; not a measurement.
{"formula": "Mg2Rh3Al9", "space_group": "C2/c", "property": "relaxed structure and formation energy", "method": {"name": "r²SCAN", "program": "dft", "known_error": "On alloys and other crystals with few anions or none in our tests, it missed measured formation enthalpies by 0.05 eV per atom and volumes by 1.5% on average. Its competing phases and elements may have used any of our builds. Put on one zero, their energies agreed within 0.13 meV per atom in nine of ten, but about one magnetic run in fifty ended in another state."}, "notes": ["A learned potential took the relaxation's first steps, and DFT finished it. No distortion of lower symmetry was looked for, except any that an order of spins or orbitals brings, so the crystal may be unstable against one.", "The hull is built from a list of measured and predicted phases of these elements, in the same method. Most of those were relaxed by a learned potential and then loosely by DFT, which in a few left the potential's cell as it was.", "In our tests the cohesive energies of 22 transition metals missed by 0.4 eV per atom on average, and a compound carries its elements' errors in proportion.", "The states at the Fermi level are averaged over about 0.1 eV.", "A label such as Rh1 counts that element's sites, in the structure's order.", "The formation energy is relative to hcp Mg, fcc Rh and fcc Al.", "Our list of phases has no other structure of this formula, so none was compared."], "values": {"formation_energy_eV_per_atom": -0.575, "energy_above_hull_meV_per_atom": 28, "cohesive_energy_eV_per_atom": 4.29, "band_gap_eV": 0.0, "states_at_fermi_level_per_eV_per_atom": 0.32, "unenhanced_sommerfeld_coefficient_mJ_per_K2_per_mol_of_atoms": 0.76, "density_g_per_cm3": 4.45, "volume_Å3_per_atom": 15.98, "magnetic_order": "none", "dimensions_of_bonding": 3, "is_polar": false, "nearest_neighbours_Å": {"Rh–Al": 2.5, "Mg–Al": 2.96}, "neighbours": {"Mg": "11 Al at 2.96 to 3.09 Å and 6 Rh at 3.30 to 3.46 Å", "Rh1": "8 Al (4 at 2.54 and 4 at 2.56 Å)", "Rh2": "8 Al at 2.50 to 2.61 Å and 4 Mg at 3.30 to 3.46 Å", "Al1 and Al4": "2 Rh at 2.52 to 2.54 Å, 6 Al at 2.74 to 2.79 Å and 2 Mg at 3.00 to 3.01 Å", "Al2 and Al5": "3 Rh at 2.50 to 2.56 Å, 5 Al at 2.74 to 2.83 Å and 3 Mg at 2.96 to 3.03 Å", "Al3": "3 Rh (1 at 2.54 and 2 at 2.61 Å), 5 Al at 2.71 to 2.78 Å and 2 Mg at 3.06 and 3.09 Å"}, "lowest_mixture_of_other_formulas": [{"formula": "Rh2Al5", "space_group": "P6_3/mmc", "share_of_atoms": 0.729, "formation_energy_eV_per_atom": -0.797, "structure_is_from": "the Materials Project"}, {"formula": "Mg3Al2", "space_group": "P4_132", "share_of_atoms": 0.238, "formation_energy_eV_per_atom": -0.018, "structure_is_from": "OQMD"}, {"formula": "Rh2Al9", "space_group": "P2_1/c", "share_of_atoms": 0.033, "formation_energy_eV_per_atom": -0.517, "structure_is_from": "the Materials Project"}], "energy_above_that_mixture_meV_per_atom": 28}, "structure": {"cell": {"a": 12.834, "b": 7.419, "c": 10.256, "beta": 113.59}, "sites": [["Mg", "8f", 0.1656, 0.0837, 0.2501], ["Rh", "4c", 0.25, 0.25, 0], ["Rh", "8f", 0.0863, 0.2394, 0.4977], ["Al", "4e", 0, 0.3684, 0.25], ["Al", "8f", 0.0597, 0.0859, 0.9287], ["Al", "8f", 0.1026, 0.4176, 0.0596], ["Al", "8f", 0.108, 0.3103, 0.7475], ["Al", "8f", 0.2262, 0.4177, 0.4281]], "relaxed_in": "r²SCAN", "before_relaxation": {"source": "a calculated one from the Alexandria database", "space_group": "C2/c", "cell": {"a": 12.929, "b": 7.451, "c": 10.338, "beta": 113.73}, "sites": [["Mg", "8f", 0.1669, 0.0828, 0.2497], ["Rh", "4c", 0.25, 0.25, 0], ["Rh", "8f", 0.0866, 0.2394, 0.499], ["Al", "4e", 0, 0.3652, 0.25], ["Al", "8f", 0.0587, 0.0847, 0.9252], ["Al", "8f", 0.1031, 0.4164, 0.0616], ["Al", "8f", 0.1078, 0.3112, 0.7479], ["Al", "8f", 0.2252, 0.417, 0.4263]]}}, "notes_on_the_results": {"notes": ["No lower state came from starting with parallel or opposed spins."]}, "run_times": {"relaxation_and_ground_state": ["The learned potential PET-MAD, first guess at the structure, which DFT may not use (28 atoms): 8 s on 4 vCPUs (AMD EPYC).", "r²SCAN single point, 11 runs: from 6 s (28 atoms, 80 k-points, light settings) to 23 s (28 atoms, 75 k-points, spin-polarised, light settings) on 16 vCPUs, summing to 2.6 min.", "r²SCAN relaxation (28 atoms, 100 k-points, 5 steps): 36 s on 16 vCPUs (Intel Xeon).", "r²SCAN single point with band energies (28 atoms, 108 k-points, bands at 168 k-points): 25 s on 16 vCPUs (AMD EPYC).", "Together these used 59 vCPU-minutes."]}}